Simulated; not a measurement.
{"formula": "La4FeAu", "space_group": "C2/c", "property": "orbital make-up of the electronic states", "method": {"name": "r²SCAN, with Löwdin's projections of the states", "program": "our DFT code", "known_error": "In our tests on 61 crystals, our DFT code and VASP agreed within 0.05 eV on a centre and 1 point on a share nine times in ten, but another choice of orbitals often changes a share by 10 to 60% of itself, and typically moves a centre by 0.1 eV, or by 0.3 for an early metal's d and 0.7 for a metal's p."}, "notes": ["Our DFT code projects the states on free atoms' orbitals, made orthogonal by Löwdin's method, and our own script averages over energy, so counts and shares are approximate.", "A shell's centre is the mean energy of the middle 80% of its filled states, over all its element's atoms, and its marks are the means around their 10% and 90% points. Its count includes its share of the bonds, so a formally empty shell has one too.", "Energies are from the Fermi level, and states are counted down to −12 eV, or −17 for La 5d. A shell may have gaps between its marks, so its centre is a mean and needn't be a level. Weight in a distant band can pull a mark far out, and the centre too.", "Densities of states are of both spins, and are converged to about 5%, except beside narrow peaks and in dips. Those at the Fermi level are averaged over about 0.1 eV, so beside a steep edge they take in its tail.", "The rest of the states lies in shells that aren't named, such as most elements' outer s, or in no orbital, as between the atoms. Most metals' empty p shells aren't projected on, so their neighbours' counts and shares take in part of that weight.", "The d shell of La is wide enough to take in part of the neighbours' states, so its weight in the filled states and at the Fermi level can be too high.", "The f shell of La is empty in the free atom, so its count is mixed in from other states, and its weight in the filled states and at the Fermi level depends much on the projection.", "These states are calculated without spin–orbit coupling, which would split Au 5d.", "The remaining notes are on the crystal's structure and ground state.", "r²SCAN puts the magnetic metals Cr, Fe and Co too low in energy beside many of their compounds, so one that has been made can seem unstable, most of all where that element is among its competing phases.", "r²SCAN can give a metal moments that are too large, or that the real one lacks, and can choose the wrong order."], "values": {"filled_shells": {"La 5d": {"electrons_per_atom": 2.3, "centre_eV": -1.38, "lower_mark_eV": -4.0, "upper_mark_eV": -0.3}, "La 4f": {"electrons_per_atom": 0.2, "centre_eV": -1.14, "lower_mark_eV": -3.9, "upper_mark_eV": -0.2}, "Fe 3d": {"electrons_per_atom": 6.7, "centre_eV": -2.16, "lower_mark_eV": -2.9, "upper_mark_eV": -0.6}, "Au 5d": {"electrons_per_atom": 9.5, "centre_eV": -4.88, "lower_mark_eV": -5.0, "upper_mark_eV": -4.8}}, "states_at_the_fermi_level_per_eV_per_atom": 0.89, "mean_states_per_eV_per_atom_in_ranges_from_the_fermi_level": {"−1.5 to 0 eV": 1.14, "−0.3 to 0 eV": 0.88, "0 to 0.3 eV": 0.97, "0 to 1.5 eV": 1.35}, "shares_at_the_fermi_level_percent": {"La 5d": 63, "Fe 3d": 12, "La 4f": 7, "Au 5d": 2, "the rest": 17}, "states_at_the_fermi_level_per_eV_per_atom_of_its_element": {"La 5d": 0.83, "La 4f": 0.092, "Fe 3d": 0.63, "Au 5d": 0.08}}, "structure": {"cell": {"a": 8.688, "b": 12.964, "c": 6.583, "beta": 104.92}, "sites": [["La", "8f", 0.1016, 0.1711, 0.0359], ["La", "8f", 0.202, 0.4227, 0.4218], ["Fe", "4e", 0, 0.9988, 0.25], ["Au", "4e", 0, 0.6276, 0.25]], "relaxed_in": "r²SCAN", "starting_structure": "a calculated one from the Alexandria database"}, "ground_state": {"method": "r²SCAN", "program": "our DFT code", "energy_above_hull_meV_per_atom": 101, "magnetic_order": "ferromagnetic"}, "notes_on_the_results": {"notes": ["Within 1.5 eV of the Fermi level the density of states, per eV and atom and averaged over about 0.1 eV, is highest (1.85) at the upper end of that range. Within 1.5 eV of the Fermi level it is lowest (0.82) at −0.10 eV."]}, "run_times": {"this_property": ["Our DFT code, r²SCAN single point with density of states (12 atoms, 150 k-points, 1,100-point k-mesh for the density of states, spin-polarised): 3.1 min on 16 vCPUs (AMD EPYC)."]}}